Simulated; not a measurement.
{"formula": "LaBO3", "space_group": "P-1", "property": "band gap under pressure", "method": {"name": "r²SCAN, from cells of slightly less and more volume with the shape and atoms relaxed, at 0 K", "program": "dft", "known_error": "In our tests of r²SCAN on nine mostly stiff crystals without moments, the gap's dE/d ln V was on average 1.0 eV from the measured one and its dE/dP 7 meV per GPa, though a soft crystal's error per GPa can be many times that."}, "notes": ["The remaining notes are on the crystal's structure and ground state.", "The gap in r²SCAN is typically 20 to 30% too narrow, by our tests."], "caution": "Some of these results are doubtful; see the notes after them.", "values": {"gap_slope_with_pressure_meV_per_GPa": null, "gap_slope_with_log_volume_eV": null, "least_direct_gap_slope_with_log_volume_eV": -6.55, "hydrostatic_bulk_modulus_GPa": 76.3}, "structure": {"cell": {"a": 6.488, "b": 6.656, "c": 6.654, "alpha": 95.72, "beta": 104.7, "gamma": 106.53}, "sites": [["La", "2i", 0.0565, 0.2005, 0.2843], ["La", "2i", 0.4522, 0.7418, 0.1713], ["B", "2i", -0.0135, 0.2654, 0.77], ["B", "2i", 0.486, 0.7538, 0.7235], ["O", "2i", 0.07, 0.5554, 0.2553], ["O", "2i", 0.1167, 0.8686, 0.1109], ["O", "2i", 0.1241, 0.1961, 0.672], ["O", "2i", 0.3523, 0.8575, 0.7899], ["O", "2i", 0.4127, 0.3589, 0.1394], ["O", "2i", 0.4522, 0.2233, 0.4558]], "relaxed_in": "r²SCAN", "starting_structure": "a calculated one from the Open Quantum Materials Database"}, "ground_state": {"method": "r²SCAN", "program": "dft", "energy_above_hull_meV_per_atom": 19, "band_gap_eV": 5.31, "magnetic_order": "none"}, "notes_on_the_results": {"notes": ["With 2% less and more volume (steps of 0.02 in ln V), and the shape and atoms relaxed, the pressure changes by +1.34 and −1.71 GPa, which is a bulk modulus of 76.3 GPa. Each 1% of volume changes a by 0.31%, b by 0.10% and c by 0.15%, and the angles too.", "The r²SCAN gap changes by +118 meV when squeezed and by −133 meV when stretched. Those make no single slope, as the bottom of the conduction bands moves to another k-point when squeezed. The squeezed side alone gives a dE/d ln V of −5.89 eV and the stretched side −6.67, and neither counts as a result.", "The least direct gap changes by +129 meV when squeezed and by −133 meV when stretched, so its dE/d ln V is −6.55 eV and its dE/dP is 85.8 meV per GPa.", "The remaining notes are on the crystal's structure and ground state.", "The crystal lies 19 meV per atom above another structure of this formula, a measured one (COD 2208746) in space group Pnma."]}, "run_times": {"this_property": ["r²SCAN relaxation in a fixed cell, 11 runs (20 atoms, 180 k-points): from 18 s (4 steps) to 45 s (3 steps) on 16 vCPUs, summing to 5.1 min.", "r²SCAN single point with band energies, 3 runs (20 atoms, 36 k-points, bands at 79 k-points): 6 to 7 s each on 16 vCPUs (AMD EPYC), summing to 20 s.", "Together these used 87 vCPU-minutes."]}}